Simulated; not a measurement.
{"formula": "Mg3Zn5", "space_group": "Cmmm", "property": "optical response and colour of a metal", "method": {"name": "r²SCAN", "program": "dft", "known_error": "In our tests on 21 metals, its reflectance near 633 nm missed the measured one by 4 percentage points in the median, but by 19 to 28 in copper, TiN and AuAl₂, and in an earlier test by 38 in VN."}, "notes": ["The spectrum is that of independent particles, without local fields or spin–orbit coupling. The free electrons' damping isn't calculated, but taken as 0.1 eV. The transitions between bands are smeared by 0.1 eV, and their lifetimes, which would smooth peaks and dips, are left out.", "A reflectance is a flat surface's at normal incidence, and the colour is that of its mirror reflection in daylight. They and ε are means over polarisations. The film is free-standing and has that mean ε, and the sunlight is AM1.5G. The sphere is far smaller than the wavelength, and a value for a range is a mean over photon energy. The dip is the lowest clear local minimum from 390 to 750 nm, and its place is only rough.", "The lowest plasmon is taken as the first energy at which ε₁ rises through zero with an ε₂ under 2, or under 5 if that zero is sharp. The strongest peak of energy loss can lie far higher. Over 8 eV ε₁ often grazes zero, so the plasmon can be many eV wide, and another zero could have counted. Its energy hasn't been tested against measurement."], "structure": {"cell": {"a": 7.585, "b": 8.401, "c": 4.159}, "sites": [["Mg", "2a", 0, 0, 0], ["Mg", "4j", 0, 0.2581, 0.5], ["Zn", "2b", 0.5, 0, 0], ["Zn", "4e", 0.25, 0.25, 0], ["Zn", "4h", 0.252, 0, 0.5]], "relaxed_in": "r²SCAN", "starting_structure": "a calculated one from the Alexandria database"}, "values": {"unscreened_plasma_energy_of_free_electrons_eV": 8.41, "least_unscreened_plasma_energy_over_polarisations_eV": 8.12, "polarisation_of_plasmon_and_onset": "none, as they are those of the mean ε", "lowest_plasmon_eV": 11.95, "interband_onset_eV": null, "reflectance_percent": {"450 nm": 88, "550 nm": 88, "633 nm": 87, "650 nm": 86}, "permittivity_at_633_nm": {"ε1": -39, "ε2": 21}, "dip_in_reflectance": {"wavelength_nm": 720, "reflectance_percent": 83}, "interband_ε2": {"0.5 eV": 170, "0.75 eV": 101, "1 eV": 42, "1.25 eV": 28, "1.5 eV": 25, "2 eV": 18, "3 eV": 4.8, "5 eV": 1.3}, "plasmonic_quality_−ε1/ε2_at_633_nm": 1.8, "colour_CIELAB": {"L*": 95, "a*": 0, "b*": 0, "C*": 0}, "sunlight_absorbed_by_an_opaque_piece_percent": 12, "daylight_through_a_10_nm_film_percent": 15, "width_of_hyperbolic_range_eV": 0.0, "absorption_of_a_small_sphere_in_water_um2_per_um3": {"400 to 700 nm": 4.7, "700 to 1350 nm": 1.4}, "mean_interband_ε2_from_800_to_2500_nm": 66}, "ground_state": {"method": "r²SCAN", "program": "dft", "energy_above_hull_meV_per_atom": 132, "magnetic_order": "none"}, "notes_on_the_results": {"notes": ["The free electrons' plasma energy is 8.41 eV (8.7 along a, 8.1 along b and 8.5 along c). With the transitions between bands, the lowest plasmon lies at 11.95 eV, where the mean ε₁ rises through zero and ε₂, with the free electrons' part, is 0.44.", "The mean ε₂ of the transitions between bands is already over 1 at 0.3 eV, the lowest energy that is looked at, so no onset is given. A clear window, in which it stays under 1 just above the plasmon, is looked for only where the plasmon lies under 5 eV.", "At 633 nm, depending on the polarisation, it reflects 91% along a, 86% along b and 84% along c, a contrast of 7 points.", "The absorption of a small sphere of it in water has no strong, clear peak between 0.5 and 5 eV, but rises to 118 μm² per μm³ by 5 eV. The sphere's plasmon needs ε₁ near −3.5 and a small ε₂."]}, "run_times": {"this_property": ["r²SCAN single point with independent-particle optics (8 atoms, 448 k-points, 112-point k-mesh for the optics, 87 bands, k·p interpolation between the k-points): 1.7 min on 4 vCPUs (Intel Xeon)."]}}